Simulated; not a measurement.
{"formula": "AlOCl", "space_group": "Pmmn", "property": "dielectric response", "method": {"name": "r²SCAN perturbation theory for the field, and r²SCAN+rVV10 finite displacements for the vibrations, at 0 K", "program": "dft", "known_error": "In our tests against measurements, in r²SCAN, electronic permittivities of main-group and closed-shell compounds were typically 4% too high (65 crystals), and static ones under 20 were 4% off (85, mostly measured at room temperature)."}, "notes": ["The indices and the reflectance, at normal incidence, hold well below the gap and above the vibrations, and the polarisability is by Clausius and Mossotti's relation. A single permittivity is a mean over directions, and the single index and the reflectance follow from the mean electronic permittivity. The principal indices are listed lowest first, and the birefringence is their spread.", "Tensors have x along a and y in the plane of a and b, and a Born tensor is that of the atom at its site's listed position, with a row for each direction of the field.", "The listed frequencies are harmonic, at Γ and transverse, with each degenerate set given once. Stability away from Γ wasn't calculated.", "The remaining notes are on the crystal's structure and ground state.", "The gap in r²SCAN+rVV10 is typically 20 to 30% too narrow, by our tests."], "structure": {"origin_choice": 2, "cell": {"a": 3.142, "b": 3.612, "c": 7.787}, "sites": [["Al", "2a", 0.25, 0.25, 0.1056], ["O", "2b", 0.25, 0.75, 0.0496], ["Cl", "2b", 0.25, 0.75, 0.6797]], "relaxed_in": "r²SCAN+rVV10", "starting_structure": "a calculated one from the Materials Project"}, "values": {"static_permittivity": 6.4, "electronic_permittivity": 2.93, "ionic_permittivity": 3.47, "refractive_index": 1.71, "principal_refractive_indices": [1.655, 1.699, 1.78], "birefringence": 0.124, "reflectance_below_the_gap": 0.069, "electronic_polarisability_Å3_per_formula_unit": 4.13, "static_permittivity_tensor": [[9.94, 0, 0], [0, 4.91, 0], [0, 0, 4.36]], "electronic_permittivity_tensor": [[3.17, 0, 0], [0, 2.74, 0], [0, 0, 2.89]], "born_charges_e": [{"site": "Al", "mean": 2.87, "tensor": [[3.31, 0, 0], [0, 2.74, 0], [0, 0, 2.57]]}, {"site": "O", "mean": -1.99, "tensor": [[-2.01, 0, 0], [0, -2.29, 0], [0, 0, -1.66]]}, {"site": "Cl", "mean": -0.89, "tensor": [[-1.3, 0, 0], [0, -0.45, 0], [0, 0, -0.91]]}], "infrared_active_frequencies_cm-1": [168, 230, 350, 391, 614, 641], "permittivity_that_each_adds": [0.18, 0.2, 2.06, 0.1, 0.39, 0.54], "other_optical_frequencies_cm-1": [126, 147, 249, 330, 402, 440, 520, 542, 819], "highest_polar_longitudinal_frequency_cm-1": 810}, "ground_state": {"method": "r²SCAN+rVV10", "program": "dft", "energy_above_hull_meV_per_atom": 5, "magnetic_order": "none"}, "notes_on_the_results": {"notes": ["Light that passes straight through the layers has indices of 1.655 and 1.780, which differ by 0.124.", "For a field straight across the layers the static permittivity is 4.36. Of the 3.47 that the ions add to the mean permittivity, 2.06 comes from the vibration at 350 cm⁻¹ (kinetic energy 52% O and 47% Al), 0.54 from that at 641 cm⁻¹ (64% O and 36% Al) and 0.39 from that at 614 cm⁻¹ (62% O and 38% Al). The lowest vibration that adds 0.1 or more is at 168 cm⁻¹ (55% Cl, 30% Al and 15% O), and adds 0.18. The polar vibrations' mean frequency, weighted by what each adds and taken over inverse squares, is 340 cm⁻¹.", "The lowest optical vibration's kinetic energy is 99% Cl, and the highest one's 92% O.", "The structure's symmetry forbids piezoelectricity.", "The remaining notes are on the crystal's structure and ground state.", "An estimate puts this formula's other structure higher. It rests on a stored DFT result in the DFT code's r²SCAN, shifted by a fit to the scale of the DFT code's r²SCAN+rVV10. Only the shift depends on a structure that a learned potential relaxed."]}, "run_times": {"this_property": ["r²SCAN+rVV10 finite-difference Γ-point phonons with their ground state (6 atoms, 100 k-points): 13 s on 16 vCPUs (AMD EPYC).", "r²SCAN DFPT permittivity and Born charges with their ground state (6 atoms, 100 k-points, further k-points of its own for the field's response): 13 s on 4 vCPUs (AMD EPYC).", "Together these used 4.3 vCPU-minutes."]}}